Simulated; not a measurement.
{"formula": "RbLiFeBr4", "space_group": "I-4", "property": "relaxed structure and formation energy", "method": {"name": "r²SCAN+U+rVV10 (U = 2.5 eV on Fe)", "program": "dft", "known_error": "On oxides and halides with a U in our tests, it missed measured formation enthalpies by 0.03 eV per atom and volumes by 2% on average. Its competing phases and elements may have used any of our builds. Put on one zero, their energies agreed within 0.13 meV per atom in nine of ten, but about one magnetic run in fifty ended in another state."}, "notes": ["A learned potential took the relaxation's first steps, and DFT finished it. No distortion of lower symmetry was looked for, except any that an order of spins or orbitals brings, so the crystal may be unstable against one.", "The hull is built from a list of measured and predicted phases of these elements, in the same method. Most of those were relaxed by a learned potential and then loosely by DFT, which in a few left the potential's cell as it was.", "The energies of the metals with a U, and of O₂, F₂ and Cl₂, each have a shift that is fitted to measured formation enthalpies.", "The formation energy is relative to bcc Rb, bcc Li, Fe's fitted energy and solid Br₂.", "Our list of phases has no other structure of this formula, so none was compared.", "In our tests on five chlorides and bromides, the gap in r²SCAN with a U was up to 1.5 eV too narrow.", "r²SCAN+U+rVV10 can choose the wrong magnetic order, or give one to a crystal that really has none."], "caution": "Some of these results are doubtful; see the notes after them.", "values": {"formation_energy_eV_per_atom": -1.35, "energy_above_hull_meV_per_atom": 96, "band_gap_eV": 2.75, "gap_is_direct": false, "least_direct_gap_eV": 2.81, "density_g_per_cm3": 3.25, "volume_Å3_per_atom": 34.19, "magnetic_order": "ferromagnetic", "kind_of_order_is_decided_in_this_method": false, "net_moment_μB_per_formula_unit": 4.0, "dimensions_of_bonding": 3, "is_polar": false, "nearest_neighbours_Å": {"Fe–Br": 2.48, "Li–Br": 2.49, "Rb–Br": 3.35}, "neighbours": {"Rb": "8 Br (4 at 3.35 and 4 at 3.82 Å) [distorted RbBr₈ triangular dodecahedron]", "Li": "4 Br at 2.49 Å [LiBr₄ tetrahedron, angles 104 to 120°]", "Fe": "4 Br at 2.48 Å [FeBr₄, with angles of 98 and 135°]", "Br": "1 Fe at 2.48 Å, 1 Li at 2.49 Å and 2 Rb at 3.35 and 3.82 Å"}, "lowest_mixture_of_other_formulas": [{"formula": "RbFeBr3", "space_group": "P6_3/mmc", "share_of_atoms": 0.714, "formation_energy_eV_per_atom": -1.331, "structure_is_by_analogy": true}, {"formula": "LiBr", "space_group": "Fm-3m", "share_of_atoms": 0.286, "formation_energy_eV_per_atom": -1.736, "structure_is_from": "the Materials Project"}], "energy_above_that_mixture_meV_per_atom": 96}, "structure": {"cell": {"a": 7.389, "c": 8.766}, "sites": [["Rb", "2a", 0, 0, 0], ["Li", "2b", 0, 0, 0.5], ["Fe", "2c", 0, 0.5, 0.25], ["Br", "8g", 0.1682, 0.2398, 0.3586]], "relaxed_in": "r²SCAN+U+rVV10 (U = 2.5 eV on Fe)", "before_relaxation": {"source": "a calculated one from the Alexandria database", "space_group": "I-4", "cell": {"a": 7.43, "c": 9.56}, "sites": [["Rb", "2a", 0, 0, 0], ["Li", "2b", 0, 0, 0.5], ["Fe", "2c", 0, 0.5, 0.25], ["Br", "8g", 0.1572, 0.2444, 0.3581]]}}, "notes_on_the_results": {"notes": ["Another state ties with parallel spins, which are shown by convention.", "The lowest orders that were compared lie within 1 meV per magnetic atom of each other, so in this method the crystal would order only below about 10 K, if at all, unless other pairs of spins couple more strongly.", "Through its 4 Br, Li shares corners with 4 Fe. Through its 4 Br, Fe shares corners with 4 Li. That count leaves out Rb.", "The magnetic order is undecided, since the lowest states are too close to rank with confidence.", "The gap depends on the order: in r²SCAN+U+rVV10 and on the same k-points, another state, with opposed spins and no net moment, has a gap that is 0.08 eV wider.", "Occupations of the d shells' natural orbitals, out of 1 for each spin, with U = 2.5 eV on Fe: Fe, majority 1.00 × 5 and minority 0.99, 0.11, 0.07 × 2, 0.04.", "The electrons with a U may settle in several states, and this is the lowest that a search found in this cell.", "The band gap is indirect, from the zone-boundary point k = (0.5, 0.5, 0.5) to the zone-boundary point k = (0, 0, 1). Both edges of the gap belong to the minority spin. The least direct gap within one spin lies at the zone-boundary point k = (0.5, 0.5, 0.5). Here k is in the reciprocal axes of the conventional cell."]}, "run_times": {"relaxation_and_ground_state": ["The learned potential PET-OMat, first guess at the structure, which DFT may not use (7 atoms): 7 s on 4 vCPUs (Intel Xeon).", "r²SCAN+U+rVV10 single point, 11 runs (spin-polarised): from 10 s (7 atoms, 3×3×3 k-mesh, light settings) to 39 s (14 atoms, 16 k-points, light settings) on 4 vCPUs (Intel Xeon), summing to 3.9 min.", "r²SCAN+U+rVV10 single point, 4 runs (14 atoms, spin-polarised): from 11 s (32 k-points, light settings) to 39 s (96 k-points) on 16 vCPUs (Intel Xeon), summing to 99 s.", "r²SCAN+U+rVV10 search for the lowest filling of the orbitals, 2 runs (7 atoms, spin-polarised, light settings): 12 s (16 k-points) and 33 s (2×2×2 k-mesh) on 4 vCPUs (Intel Xeon).", "r²SCAN+U+rVV10 relaxation, 4 runs (spin-polarised): from 12 s (7 atoms, 45 k-points, 2 steps) to 47 s (14 atoms, 24 k-points, 8 steps) on 16 vCPUs, summing to 1.8 min.", "r²SCAN+U+rVV10 single point (7 atoms, 3×3×3 k-mesh, light settings): 17 s on 4 vCPUs (Intel Xeon).", "r²SCAN+U+rVV10 single point with band energies, 2 runs (7 atoms, 192 k-points, spin-polarised): 15 s (bands at 17 k-points) and 19 s (bands at 42 k-points) on 16 vCPUs (Intel Xeon).", "Together these used 84 vCPU-minutes."]}}